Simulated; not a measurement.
{"formula": "Nb14VGa", "space_group": "P4/mmm", "property": "relaxed structure and formation energy", "method": {"name": "r²SCAN", "program": "dft", "known_error": "On magnetic metals in our tests, it missed measured formation enthalpies by 0.08 eV per atom and volumes by 2% on average. Its competing phases and elements may have used any of our builds. Put on one zero, their energies agreed within 0.13 meV per atom in nine of ten, but about one magnetic run in fifty ended in another state."}, "notes": ["A learned potential took the relaxation's first steps, and DFT finished it. No distortion of lower symmetry was looked for, except any that an order of spins or orbitals brings, so the crystal may be unstable against one.", "The hull is built from a list of measured and predicted phases of these elements, in the same method. Most of those were relaxed by a learned potential and then loosely by DFT, which in a few left the potential's cell as it was.", "In our tests the cohesive energies of 22 transition metals missed by 0.4 eV per atom on average, and a compound carries its elements' errors in proportion.", "The states at the Fermi level are averaged over about 0.1 eV.", "A label such as Nb1 counts that element's sites, in the structure's order.", "The formation energy is relative to bcc Nb, bcc V and α-Ga.", "Our list of phases has no other structure of this formula, so none was compared."], "caution": "Some of these results are doubtful; see the notes after them.", "values": {"formation_energy_eV_per_atom": -0.029, "energy_above_hull_meV_per_atom": 48, "cohesive_energy_eV_per_atom": 6.13, "band_gap_eV": 0.0, "states_at_fermi_level_per_eV_per_atom": 1.26, "unenhanced_sommerfeld_coefficient_mJ_per_K2_per_mol_of_atoms": 2.97, "density_g_per_cm3": 8.36, "volume_Å3_per_atom": 17.64, "magnetic_order": "antiferromagnetic", "kind_of_order_is_decided_in_this_method": true, "net_moment_μB_per_formula_unit": 0.0, "dimensions_of_bonding": 3, "is_polar": false, "nearest_neighbours_Å": {"Nb–Nb": 2.81, "Nb–V": 2.81, "Nb–Ga": 2.87}, "neighbours": {"Nb1": "12 Nb (8 at 2.81 and 4 at 3.28 Å) and 2 V at 3.27 Å", "Nb2": "12 Nb (8 at 2.87 and 4 at 3.28 Å) and 2 Ga at 3.27 Å", "Nb3": "10 Nb (8 at 2.84 and 2 at 3.27 Å), 2 V at 3.28 Å and 2 Ga at 3.28 Å", "Nb4": "14 Nb (8 at 2.84, 2 at 3.27 and 4 at 3.28 Å)", "Nb5": "1 V at 2.81 Å, 12 Nb (6 at 2.81 to 2.87 and 6 at 3.24 to 3.33 Å) and 1 Ga at 2.87 Å", "V": "14 Nb (8 at 2.81, 2 at 3.27 and 4 at 3.28 Å)", "Ga": "14 Nb (8 at 2.87, 2 at 3.27 and 4 at 3.28 Å)"}, "lowest_mixture_of_other_formulas": [{"formula": "Nb", "share_of_atoms": 0.75}, {"formula": "Nb3Ga2", "space_group": "P4/mbm", "share_of_atoms": 0.156, "formation_energy_eV_per_atom": -0.449, "structure_is_from": "the Materials Project"}, {"formula": "NbV2", "space_group": "P6_3/mmc", "share_of_atoms": 0.094, "formation_energy_eV_per_atom": -0.063, "structure_is_by_analogy": true}], "energy_above_that_mixture_meV_per_atom": 48}, "structure": {"cell": {"a": 6.567, "c": 6.544}, "sites": [["Nb", "1a", 0, 0, 0], ["Nb", "1c", 0.5, 0.5, 0], ["Nb", "2e", 0, 0.5, 0.5], ["Nb", "2f", 0, 0.5, 0], ["Nb", "8r", 0.2466, 0.2466, 0.25], ["V", "1b", 0, 0, 0.5], ["Ga", "1d", 0.5, 0.5, 0.5]], "relaxed_in": "r²SCAN", "before_relaxation": {"source": "a calculated one from the Alexandria database", "space_group": "P4/mmm", "cell": {"a": 6.593, "c": 6.583}, "sites": [["Nb", "1a", 0, 0, 0], ["Nb", "1c", 0.5, 0.5, 0], ["Nb", "2e", 0, 0.5, 0.5], ["Nb", "2f", 0, 0.5, 0], ["Nb", "8r", 0.2459, 0.2459, 0.2513], ["V", "1b", 0, 0, 0.5], ["Ga", "1d", 0.5, 0.5, 0.5]]}}, "notes_on_the_results": {"notes": ["Only some starts reach its moments, and DFT often gives such a metal moments that the real one lacks, so this one's may not be real."]}, "run_times": {"relaxation_and_ground_state": ["The learned potential PET-OMat, first guess at the structure, which DFT may not use (16 atoms): 7 s on 4 vCPUs (Intel Xeon).", "r²SCAN single point, 16 runs (16 atoms): from 11 s (108 k-points, light settings) to 56 s (108 k-points, spin-polarised, light settings) on 4 vCPUs (AMD EPYC), summing to 7.5 min.", "r²SCAN single point, 7 runs: from 16 s (16 atoms, 686 k-points) to 62 s (32 atoms, 7×7×7 k-mesh, spin-polarised) on 16 vCPUs (AMD EPYC), summing to 3.5 min.", "r²SCAN relaxation, 5 runs (spin-polarised): from 27 s (16 atoms, 128 k-points, 4 steps) to 47 s (32 atoms, 75 k-points, 5 steps) on 16 vCPUs (AMD EPYC), summing to 2.9 min.", "r²SCAN single point with band energies (32 atoms, 7×7×7 k-mesh, bands at 59 k-points, spin-polarised): 2.0 min on 16 vCPUs (AMD EPYC).", "Together these used 2.8 vCPU-hours."]}}